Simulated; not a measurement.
{"formula": "FeGeSi30", "space_group": "P1", "property": "elastic stiffness", "method": {"name": "r²SCAN, from the stresses under strains of about 1% with the atoms relaxed, at 0 K", "program": "dft", "known_error": "In our tests of r²SCAN on semiconductors and insulators without moments, the bulk modulus was typically 6% from the measured one (167 crystals), and the shear modulus 4%, mostly too high (57)."}, "notes": ["The constants are the independent ones, in Voigt's notation, with x along a and y in the plane of a and b.", "The first three moduli are a polycrystal's, as Hill's means of Reuss's and Voigt's bounds, and they give the sound speeds and the Debye temperature. The hydrostatic bulk modulus is a single crystal's, in the limit of zero pressure. The minimum conductivity is Cahill's estimate of what vibrations alone would carry in the same solid fully disordered, at high temperature, and isn't the crystal's.", "An elastically stable crystal can still have unstable vibrations.", "The remaining notes are on the crystal's structure and ground state.", "r²SCAN puts the magnetic metals Cr, Fe and Co too low in energy beside many of their compounds, so one that has been made can seem unstable, most of all where that element is among its competing phases.", "In an intermetallic compound, boride, carbide or silicide of a transition metal, the gap in r²SCAN can be too wide as well as too narrow."], "values": {"bulk_modulus_GPa": 95.9, "shear_modulus_GPa": 63.5, "young_modulus_GPa": 156, "poisson_ratio": 0.23, "elastically_stable": true, "elastic_constants_GPa": {"C11": 170, "C12": 57.6, "C13": 59.8, "C22": 190, "C23": 39.7, "C33": 188, "C44": 52.4, "C55": 72.2, "C66": 70.0, "C14": -4.8, "C15": -8.1, "C16": -10.3, "C24": -3.2, "C25": 5.1, "C26": 6.5, "C34": 8.1, "C35": 3.0, "C36": 3.9, "C45": 4.2, "C46": 5.2, "C56": -4.7}, "density_g_per_cm3": 2.51, "hydrostatic_bulk_modulus_GPa": 95.9, "bulk_modulus_bounds_GPa": [95.9, 95.9], "shear_modulus_bounds_GPa": [62.0, 65.1], "universal_anisotropy_index": 0.25, "bulk_over_shear_modulus": 1.51, "young_moduli_along_x_y_z_GPa": [136, 166, 162], "linear_compressibilities_along_x_y_z_per_TPa": [3.47, 3.48, 3.48], "longitudinal_sound_speed_km_per_s": 8.48, "transverse_sound_speed_km_per_s": 5.03, "mean_sound_speed_km_per_s": 5.57, "debye_temperature_K": 610, "minimum_lattice_thermal_conductivity_W_per_m_K": 1.4}, "structure": {"cell": {"a": 8.589, "b": 9.408, "c": 9.41, "alpha": 70.52, "beta": 68.58, "gamma": 68.6}, "sites": [["Fe", "1a", -0.0001, -0.0002, 0], ["Ge", "1a", 0.7508, 0.6888, 0.1863], ["Si", "1a", 0.0006, 0.2464, 0.2497], ["Si", "1a", 0.0024, 0.4961, 0.2509], ["Si", "1a", 0.2392, 0.8195, 0.0596], ["Si", "1a", 0.248, 0.0615, 0.5653], ["Si", "1a", 0.2476, 0.5604, 0.8144], ["Si", "1a", 0.2472, 0.8133, 0.3109], ["Si", "1a", 0.2478, 0.5639, 0.0627], ["Si", "1a", 0.249, 0.3091, 0.8139], ["Si", "1a", 0.2503, 0.0606, 0.314], ["Si", "1a", 0.2498, 0.3112, 0.5634], ["Si", "1a", 0.4957, 0.6248, 0.3765], ["Si", "1a", 0.4974, 0.6243, 0.6259], ["Si", "1a", 0.4969, 0.875, 0.8743], ["Si", "1a", 0.499, 0.3759, 0.1251], ["Si", "1a", 0.4992, 0.8746, 0.6237], ["Si", "1a", 0.4996, 0.1235, 0.876], ["Si", "1a", 0.5007, 0.1254, 0.1249], ["Si", "1a", 0.5001, 0.3739, 0.3757], ["Si", "1a", 0.7487, 0.4367, 0.6874], ["Si", "1a", 0.7483, 0.6857, 0.935], ["Si", "1a", 0.7502, 0.1857, 0.6905], ["Si", "1a", 0.7507, 0.9377, 0.4362], ["Si", "1a", 0.7506, 0.1861, 0.4395], ["Si", "1a", 0.7502, 0.434, 0.9374], ["Si", "1a", 0.7597, 0.9439, 0.1798], ["Si", "1a", 0.9992, 0.75, 0.5002], ["Si", "1a", 0.9987, 0.75, 0.7514], ["Si", "1a", 0.9993, 0.9986, 0.761], ["Si", "1a", 0.9995, 0.2391, 0.0003], ["Si", "1a", 0.9998, 0.4987, 0.5011]], "relaxed_in": "r²SCAN", "starting_structure": "a calculated one from the Open Quantum Materials Database"}, "ground_state": {"method": "r²SCAN", "program": "dft", "energy_above_hull_meV_per_atom": 107, "magnetic_order": "none"}, "run_times": {"this_property": ["r²SCAN relaxation in a fixed cell for the elastic constants, 7 runs (32 atoms, 80 k-points): from 76 s (4 steps) to 2.0 min (5 steps) on 16 vCPUs (AMD EPYC), summing to 11 min.", "r²SCAN relaxation in a fixed cell for the elastic constants, 5 runs (32 atoms, 80 k-points): from 6 s (4 steps) to 7 s (5 steps) on one H100 GPU, summing to 32 s.", "Together these used 3.0 vCPU-hours and 32 s of an H100."]}}